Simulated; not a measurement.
{"formula": "LaZrS3", "space_group": "Pnma", "property": "magnetic ground state among collinear orders", "method": {"name": "r²SCAN", "program": "dft", "known_error": "On metals with no moment on V to Ni or in an f shell in our tests, it told rightly whether a magnet has a net moment or is an antiferromagnet in 4 of 7, gave moments to 7 of 18 that have no magnetic order, and made weak magnets' moments several times too large. Its competing phases and elements may have used any of our builds. Put on one zero, their energies agreed within 0.13 meV per atom in nine of ten, but about one magnetic run in fifty ended in another state."}, "notes": ["The moments are spins alone, and a site's is that within a sphere whose radius is about 0.4 of its atom's shortest bond."], "caution": "Some of these results are doubtful; see the notes after them.", "values": {"magnetic_order": "antiferromagnetic", "kind_of_order_is_decided_in_this_method": true, "net_moment_μB_per_formula_unit": 0.0, "site_moments_μB": {"Zr": [0.2, -0.2]}, "list_of_orders": [{"order": "the ground state's order (spins opposed in none of the Zr–Zr pairs at 6.16 Å and all at 6.81 Å)", "energy_meV_per_magnetic_atom": -5.8}, {"order": "spins opposed in all of the Zr–Zr pairs at 6.16 Å and half at 6.81 Å", "energy_meV_per_magnetic_atom": -0.8}, {"order": "parallel spins", "energy_meV_per_magnetic_atom": 0}, {"order": "no moments", "energy_meV_per_magnetic_atom": 3.7}]}, "structure": {"cell": {"a": 8.286, "b": 3.864, "c": 13.597}, "sites": [["La", "4c", 0.0769, 0.25, 0.173], ["Zr", "4c", 0.343, 0.25, 0.9484], ["S", "4c", 0.196, 0.25, 0.7837], ["S", "4c", 0.3416, 0.25, 0.5139], ["S", "4c", 0.475, 0.25, 0.1164]], "relaxed_in": "r²SCAN", "starting_structure": "a calculated one from the Alexandria database"}, "ground_state": {"method": "r²SCAN", "program": "dft", "energy_above_hull_meV_per_atom": 53}, "notes_on_the_results": {"notes": ["By their coarse meshes of k-points, the list's energies can be several meV off.", "Spins are parallel out to 6.51 Å, and opposed in all of the Zr–Zr pairs at 6.80 Å and in all at 7.23 Å. The spins form (100) layers 1.5 to 2.6 Å apart, two up and two down. DFT often gives a metal weak moments that the real one lacks, so this one's may not be real.", "This is the lowest state found from 11 collinear starts. The list's distances and energies, per Zr, are from rougher runs with fewer k-points, on the structure relaxed from parallel spins. With the two compared states relaxed and with the full k-points, this state lies 6.7 meV per Zr below parallel spins."]}}